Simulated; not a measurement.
{"formula": "C8H12S2", "space_group": "Cmce", "property": "refractive index and optical absorption", "method": {"name": "r²SCAN+rVV10 by independent particles, moved to HSE06's gap, without excitons, local fields, phonons or spin–orbit coupling", "program": "dft", "known_error": "In our tests on three crystals of molecules or rare-gas atoms the refractive index was 6 to 9% too high, partly because their relaxed cells are denser than the measured ones."}, "notes": ["Local fields, which are strong in a molecule or a molecular ion, would lower the index most along its bonds, and can halve the birefringence.", "The onsets rest on HSE06's gap, which is too narrow in such crystals, and leave out excitons, which lower a real edge and so take back much of that error, or reverse it. In our two tests, that gap lay 0.3 and 0.4 eV above the measured edge of absorption.", "The remaining notes are on the crystal's structure and ground state.", "In a crystal of molecules, the gap in r²SCAN+rVV10 was typically 35 to 45% narrower than by G₀W₀ in our tests."], "structure": {"cell": {"a": 13.406, "b": 7.301, "c": 8.111}, "sites": [["C", "16g", 0.0499, 0.2437, 0.0525], ["C", "16g", 0.117, 0.114, 0.1398], ["H", "16g", 0.0769, 0.0107, 0.211], ["H", "16g", 0.0882, 0.1514, 0.4818], ["H", "16g", 0.1663, 0.1889, 0.2238], ["S", "8d", 0.2036, 0, 0]], "relaxed_in": "r²SCAN+rVV10", "starting_structure": "a measured one from the Crystallography Open Database"}, "values": {"refractive_index_at_long_wavelengths": 1.83, "electronic_permittivity": 3.35, "refractive_index_at_589_nm": 1.87, "refractive_index_at_589_nm_by_polarisation": {"along a": 2.06, "along b": 1.78, "along c": 1.76}, "birefringence_at_long_wavelengths": 0.26, "birefringence_at_589_nm": 0.299, "abbe_number": 30, "onset_of_direct_absorption_at_1_per_μm_eV": 4.86, "onset_above_band_gap_eV": 0.58, "onset_of_direct_absorption_at_10_per_μm_eV": 5.07, "direct_absorption_at_589_nm_per_μm": 0, "efficiency_of_an_ideal_solar_cell_0.5_μm_thick_by_direct_absorption_percent": 0.0}, "ground_state": {"method": "r²SCAN+rVV10", "program": "dft", "energy_above_hull_meV_per_atom": 143, "magnetic_order": "none"}, "notes_on_the_results": {"notes": ["Every transition is moved up by 0.93 eV, which makes the least direct gap 4.28 eV, as in HSE06. That is also its band gap.", "The transition across r²SCAN+rVV10's least direct gap, at Γ, is forbidden or nearly so: its Kane energy 2|p|²/m is under 0.01 eV. The first transition at that point whose mean Kane energy is 1 eV or more lies 0.76 eV higher.", "Direct absorption that is under 1 per μm, but can still matter in a thick piece, begins at the least direct gap of 4.28 eV.", "Some polarisation reaches 1 per μm at 4.73 eV, and at 4.95 eV all of them do, a spread of 0.21 eV. By axis, it is first reached at 4.73 eV along a, 4.92 eV along b and 4.95 eV along c.", "Up to 11 eV, the mean ε₂, smoothed by 0.1 eV, has peaks of 3.1 at 5.3 eV, 5.7 at 6.2 eV, 2.6 at 7.9 eV and 3.1 at 9.5 eV.", "The remaining notes are on the crystal's structure and ground state.", "Its volume ends 8% smaller than in the measured structure from which it began. The calculation leaves out thermal and zero-point expansion."]}, "run_times": {"this_property": ["HSE06 single point with band energies (44 atoms, 3×3×3 k-mesh, bands at 5 k-points): 16 s on 16 vCPUs (AMD EPYC).", "r²SCAN+rVV10 single point with independent-particle optics (44 atoms, 48 k-points, 157 bands, k·p interpolation between the k-points): 26 s on 16 vCPUs (AMD EPYC).", "r²SCAN+rVV10 single point with independent-particle optics (44 atoms, 48 k-points, 1 k-point for the optics, 61 empty bands): 11 s on 16 vCPUs (AMD EPYC).", "Together these used 14 vCPU-minutes."]}}